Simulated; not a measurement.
{"formula": "YUPt6", "space_group": "P4/mmm", "property": "optical response and colour of a metal", "method": {"name": "r²SCAN", "program": "dft", "known_error": "In our tests on 21 metals, its reflectance near 633 nm missed the measured one by 4 percentage points in the median, but by 19 to 28 in copper, TiN and AuAl₂, and in an earlier test by 38 in VN."}, "notes": ["The spectrum is that of independent particles, without local fields or spin–orbit coupling. The free electrons' damping isn't calculated, but taken as 0.1 eV. The transitions between bands are smeared by 0.1 eV, and their lifetimes, which would smooth peaks and dips, are left out.", "A reflectance is a flat surface's at normal incidence, and the colour is that of its mirror reflection in daylight. They and ε are means over polarisations. The film is free-standing and has that mean ε, and the sunlight is AM1.5G. The sphere is far smaller than the wavelength, and a value for a range is a mean over photon energy.", "These are the figures of the magnetic order that is given, and can change much with that order. The plasma energy and colour can be far off if the moments are false. Correlation, which makes the electrons of a narrow f band heavier, is left out, so the real plasma energies are probably lower. r²SCAN misplaces the f levels of uranium, so the transitions from or to them are unreliable.", "The lowest plasmon is taken as the first energy at which ε₁ rises through zero with an ε₂ under 2, or under 5 if that zero is sharp. The strongest peak of energy loss can lie far higher. Over 8 eV ε₁ often grazes zero, so the plasmon can be many eV wide, and another zero could have counted. Its energy hasn't been tested against measurement.", "The remaining notes are on the crystal's structure and ground state.", "A partly filled 5f shell has several states in r²SCAN, and a calculation can end in one that is up to 0.1 eV per atom above the lowest, with another gap and another ranking of the magnetic orders. In our tests, r²SCAN's volumes for metals with moments on uranium ran from 4% too small to 7% too large.", "DFT can miss strong correlation in the 5f bands of uranium, so the real states at the Fermi level may be quite different.", "r²SCAN can give a metal moments that are too large, or that the real one lacks, and can choose the wrong order."], "caution": "The crystal's structure or ground state is in some doubt; see the notes after the results.", "values": {"unscreened_plasma_energy_of_free_electrons_eV": 3.37, "least_unscreened_plasma_energy_over_polarisations_eV": 3.26, "polarisation_of_plasmon_and_onset": "none, as they are those of the mean ε", "lowest_plasmon_eV": 13.42, "interband_onset_eV": null, "reflectance_percent": {"450 nm": 62, "550 nm": 57, "633 nm": 52, "650 nm": 51}, "permittivity_at_633_nm": {"ε1": 26, "ε2": 21}, "interband_ε2": {"0.5 eV": 9.4, "0.75 eV": 8.7, "1 eV": 10, "1.25 eV": 13, "1.5 eV": 17, "2 eV": 22, "3 eV": 26, "5 eV": 13}, "colour_CIELAB": {"L*": 80, "a*": -3, "b*": -4, "C*": 5}, "sunlight_absorbed_by_an_opaque_piece_percent": 48, "daylight_through_a_10_nm_film_percent": 12, "width_of_hyperbolic_range_eV": 0.0, "absorption_of_a_small_sphere_in_water_um2_per_um3": {"400 to 700 nm": 6.4, "700 to 1350 nm": 2.4}, "mean_interband_ε2_from_800_to_2500_nm": 11}, "structure": {"cell": {"a": 4.121, "c": 8.234}, "sites": [["Y", "1a", 0, 0, 0], ["U", "1b", 0, 0, 0.5], ["Pt", "1c", 0.5, 0.5, 0], ["Pt", "1d", 0.5, 0.5, 0.5], ["Pt", "4i", 0, 0.5, 0.2522]], "relaxed_in": "r²SCAN", "starting_structure": "a calculated one from the Alexandria database"}, "ground_state": {"method": "r²SCAN", "program": "dft", "energy_above_hull_meV_per_atom": 0, "magnetic_order": "ferromagnetic", "kind_of_order_is_decided_in_this_method": false}, "notes_on_the_results": {"notes": ["The free electrons' plasma energy is 3.37 eV (3.4 across c and 3.3 along c). The mean ε₁ first rises through zero at 0.64 eV, but with an ε₂ of 12 that is too damped to count as a plasmon. The lowest zero that is sharp, or has little loss, is the plasmon at 13.42 eV.", "Up to 8 eV, the mean ε₂ of the transitions between bands has a local peak of 41 at 2.5 eV. It is already over 1 at 0.3 eV, the lowest energy that is looked at, so no onset is given. A clear window, in which it stays under 1 just above the plasmon, is looked for only where the plasmon lies under 5 eV.", "Between 0.5 and 5 eV, a small sphere of it in water absorbs with its most prominent peak at 0.66 eV, where its cross-section for each volume is 5.4 μm² per μm³ and ε is −1.8 + 10i for the polarisation that absorbs most. By 5 eV that cross-section has risen further, to 42. The sphere's plasmon needs ε₁ near −3.5 and a small ε₂.", "From 0.56 eV to 0.67 eV, ε₁ is negative for one polarisation and positive for another. But to count as hyperbolic it has to be larger in size than ε₂ in both, and no such range is 0.05 eV wide. Within that stretch it comes nearest at 0.63 eV, where ε is −5.3 + 11i across c and 6.8 + 15i along c.", "The remaining notes are on the crystal's structure and ground state.", "The ground state's moments on uranium are the spins alone, without the orbital moments that spin–orbit coupling brings. The real moments on uranium, and their order, may be quite different, and in many such metals they vanish.", "The magnetic order is undecided, since the states that were compared may fill their orbitals differently."]}, "run_times": {"this_property": ["r²SCAN single point with independent-particle optics (8 atoms, 576 k-points, 89 empty bands, k·p interpolation between the k-points, spin-polarised): 57 min on 4 vCPUs (Intel Xeon)."]}}